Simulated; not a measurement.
{"subject": "Diffusion of one Ti adatom on Fe(100)", "series": ["Adatoms on Fe(100), in which the adatom changes", "Ti adatoms on metals' bcc (100) faces, in which the substrate's metal changes"], "method": {"RPBE": "Plane-wave PAW in the DFT code, with a cutoff of 420 eV (the middle of a smooth one), 3 × 3 k-points centred on Γ, Gaussian smearing of 0.15 eV extrapolated to zero, and a dipole correction. Spin is collinear, with a free moment. Each site and saddle is converged to 0.03 eV/Å on DFT's own forces, and each saddle's DFT curvature along its path is negative or nearly zero, unless a doubt says otherwise. Forces had an SCF tolerance of 1e-6 eV an atom, which is looser than the default. Each energy had the default, and the program's search for lower electronic states. In a magnetic slab that search keeps the order of the slab's moments.", "r²SCAN+rVV10": "Converged in the same way at its own lattice constant (-0.2%), with a cutoff of 510 eV. Its points began at RPBE's, and it had no search of its own for other sites or paths.", "search": "The learned potential PET-OMat-S v1.0.0, corrected to this case's 31 RPBE points, proposed the structures. From 5 unlike places it found 2 sites and traced 3 paths between sites, and 4 exchanges with one surface atom, of which DFT followed the lowest if it came within about 0.6 eV of the hops. Every energy here is DFT's, but which sites a saddle joins, and the stability of each point in other directions, rest on that corrected potential.", "left_out": "The energies have no zero-point or thermal part, and no spin–orbit coupling. The cell is neutral, and the surface has no defects but those named."}, "known_errors": ["Against 87 measured barriers on flat faces, mostly of metals, r²SCAN+rVV10's median error is 26% (0.08 eV), more often too high than too low, which misses our mark of 20%. Between cases that share an adatom or a substrate and differ by over 0.1 eV, it has the right order in 169 of 186 pairs, with a mean error of 47% of the mean difference. The measurements have errors too, and those of different laboratories sometimes differ severalfold. On the 67 that all three have, the median errors are 25% in r²SCAN+rVV10, 26% in PBEsol and 19% in RPBE.", "Against 26 measured adsorption energies of metal atoms, nearly all on metals, r²SCAN+rVV10's median error is 26% (0.53 eV; always guessing the measured median gives 15%), and it binds too strongly in 21. That misses our mark of 10%.", "A harder search from other starts, begun on another potential, was made for 24 random cases of this sort. It changed none of 31 barriers by over 0.03 eV, and 2 more had a value in only one of the searches. Rearranged structures are only met by chance, and it met one over 0.1 eV below the usual search's lowest in 1 of those cases. In one its lowest site was 1.6 eV (20%) higher.", "In 15 random cases on flat metals, two more layers with a finer k-mesh and more vacuum changed barriers by a mean of 0.01 eV (2% of their mean size) and at most 0.03 eV, and adsorption energies by a mean of 0.04 eV (1% or less of their mean size) and at most 0.14 eV. In 1 case the larger cell gave no barrier. In one more the two cells' lowest sites were unlike structures, 2.8 eV apart.", "In 11 random cases on flat metals, a wider cell changed barriers by a mean of 0.01 eV (3% of their mean size) and at most 0.07 eV, and adsorption energies by a mean of 0.04 eV (1% of their mean size) and at most 0.11 eV. In one more the two cells' lowest sites were unlike structures, 1.1 eV apart."], "meanings": "An adsorption energy is from the clean slab and the free atom, and is negative where the atom binds. A barrier for hopping is the highest saddle on the lowest route that was found from the adatom's lowest site to a copy of it, less that site's energy. A structure counts as rearranged, and not as a site, if an atom of the slab has left its place, or if the adatom lies over 2 Å below where it would touch the slab from above (by covalent radii). In an exchange the adatom takes a surface atom's place, and that atom becomes the adatom. Its barrier also counts from the lowest site.", "energies_eV": {"barrier for hopping, in the easiest direction": {"RPBE": 0.38, "r²SCAN+rVV10": 0.49}, "barrier for exchange with a surface atom": {"RPBE": 0.86, "r²SCAN+rVV10": 1.053}, "adsorption energy": {"RPBE": -4.828, "r²SCAN+rVV10": -4.555}}, "rates_per_second": {"about": "At 25, 100, 250 and 400 °C, for crossing one copy of that saddle from the site that its barrier counts from, by transition-state theory with no tunnelling or recrossing. Every method takes RPBE's prefactors, which treat the adatom alone, on a held slab, as a quantum harmonic oscillator. The prefactors haven't been checked against measurements, and an error of 0.1 eV in a barrier changes a rate 49-fold at 25 °C and 5.6-fold at 400 °C.", "hopping, in the easiest direction": {"prefactor": "5.4e12, 5.3e12, 5.3e12, 5.3e12 (from vibrations of 3.3, 3.3 and 6.1 THz at the site, and 2.4 and 5.4 THz across the saddle)", "RPBE": "2.0e6, 3.9e7, 1.2e9, 7.5e9", "r²SCAN+rVV10": "2.8e4, 1.3e6, 1.0e8, 1.1e9"}, "exchange with a surface atom": {"prefactor": "5.4e12, 5.3e12, 5.3e12, 5.3e12 (assumed to be that for hopping in the easiest direction, so these rates may be tenfold off or more)", "RPBE": "1.6e-2, 1.3e1, 2.7e4, 1.9e6", "r²SCAN+rVV10": "8.6e-6, 3.2e-2, 3.8e2, 6.9e4"}}, "routes_in_RPBE": {"barrier for hopping, in the easiest direction": "Routes of this height span the whole plane. On the corrected potential one of them has 3 moves, of 1.0, 0.8 and 1.2 Å, and advances by (2.9, 0.0) Å.", "barrier for exchange with a surface atom": "On the corrected potential the Fe atom that is pushed out ends 3.9 Å from where the adatom was."}, "sites_and_saddles_in_RPBE": {"lowest site": {"place": "a fourfold hollow", "nearest_neighbours_A": "2 Fe at 2.44, 2 Fe at 2.45, 1 Fe at 2.89", "height_over_the_clean_slab's_outermost_atom_A": 1.44, "most_displaced_atom_of_the_slab": "Fe, by 0.04 Å", "adatom's_Bader_charge_e": 0.69, "adatom's_Hirshfeld_moment_muB_along_the_top_layer's": -1.53, "change_in_the_work_function_eV": -0.28, "atoms_around_the_adatom_A": "Ti 0.00 0.00 0.00; Fe 1.41 -1.40 -1.42; Fe 1.41 1.41 -1.42; Fe -1.41 1.41 -1.42; Fe -1.41 -1.41 -1.42; Fe 0.00 0.00 -2.89; Fe 2.86 0.00 -2.87; Fe 0.00 -2.86 -2.87; Fe 0.00 2.86 -2.87; Fe -2.86 0.00 -2.87"}, "saddle of the hop": {"energy_over_the_lowest_site_eV": 0.38, "place": "a bridge", "nearest_neighbours_A": "1 Fe at 2.14, 1 Fe at 2.16", "height_over_the_clean_slab's_outermost_atom_A": 1.11, "most_displaced_atom_of_the_slab": "Fe, by 0.41 Å", "adatom's_Bader_charge_e": 0.79, "adatom's_Hirshfeld_moment_muB_along_the_top_layer's": -0.97, "change_in_the_work_function_eV": -0.14, "adatom's_rough_share_of_the_motion_along_the_path": 0.78, "atoms_around_the_adatom_A": "Ti 0.00 0.00 0.00; Fe 1.83 0.00 -1.12; Fe -1.85 0.00 -1.12; Fe -0.01 1.36 -2.47; Fe -0.01 -1.36 -2.47; Fe 1.42 -2.70 -1.07; Fe 1.43 2.70 -1.07; Fe -1.44 -2.70 -1.07; Fe -1.44 2.70 -1.07; Fe 2.91 1.46 -2.61; Fe 2.91 -1.46 -2.61; Fe -2.93 1.46 -2.60; Fe -2.93 -1.46 -2.60"}, "saddle of the exchange": {"energy_over_the_lowest_site_eV": 0.86, "nearest_neighbours_A": "1 Fe at 2.38, 1 Fe at 2.45, 1 Fe at 2.46, 1 Fe at 2.52, 1 Fe at 2.74", "height_over_the_clean_slab's_outermost_atom_A": 0.78, "most_displaced_atom_of_the_slab": "Fe, by 1.33 Å, with its neighbours 1 Fe at 2.29, 2 Fe at 2.41, 1 Ti at 2.52, 1 Fe at 2.71 Å", "adatom's_Bader_charge_e": 0.82, "adatom's_Hirshfeld_moment_muB_along_the_top_layer's": -1.14, "change_in_the_work_function_eV": 0.0, "adatom's_rough_share_of_the_motion_along_the_path": 0.19, "atoms_around_the_adatom_A": "Ti 0.00 0.00 0.00; Fe 0.53 0.53 -2.26; Fe -0.94 2.12 -0.79; Fe 2.12 -0.95 -0.79; Fe -1.77 -1.78 -0.22; Fe 1.86 1.86 -0.76; Fe -2.27 0.41 -2.05; Fe 0.41 -2.27 -2.05; Fe -0.92 -0.92 -3.70; Fe 0.53 3.37 -2.23; Fe 3.38 0.52 -2.23; Fe -2.39 -2.39 -2.33; Fe -3.96 -0.93 -0.74; Fe -0.92 -3.97 -0.74"}, "end of the exchange": {"nearest_neighbours_A": "1 Fe at 2.43, 3 Fe at 2.56, 1 Fe at 2.58, 1 Fe at 2.85, 1 Fe at 2.86", "height_over_the_clean_slab's_outermost_atom_A": 0.15, "most_displaced_atom_of_the_slab": "Fe, by 2.52 Å, with its neighbours 1 Fe at 2.37, 2 Fe at 2.41, 1 Ti at 2.43 Å", "place": "in the place of the atom that it pushed out", "adatom's_Bader_charge_e": 1.07, "adatom's_Hirshfeld_moment_muB_along_the_top_layer's": -1.02, "change_in_the_work_function_eV": 0.01, "atoms_around_the_adatom_A": "Ti 0.00 0.00 0.00; Fe -1.48 -1.47 1.24; Fe 1.44 -1.41 -1.57; Fe -1.42 -1.42 -1.59; Fe -1.41 1.45 -1.57; Fe 1.45 1.45 -1.57; Fe -0.03 -2.85 -0.11; Fe -2.85 -0.03 -0.11; Fe 2.93 0.03 -0.19; Fe 0.02 2.93 -0.19; Fe 0.01 0.02 -3.05; Fe 2.83 -2.82 -0.15; Fe -2.83 2.83 -0.15; Fe -2.85 -2.84 -0.12; Fe 2.85 2.85 -0.16; Fe 0.01 -2.84 -3.05; Fe -2.84 0.01 -3.05; Fe 2.87 0.01 -3.05; Fe 0.01 2.88 -3.05"}, "other site 1": {"energy_over_the_lowest_site_eV": 0.357, "place": "0.4 Å from a bridge", "nearest_neighbours_A": "2 Fe at 2.19", "height_over_the_clean_slab's_outermost_atom_A": 1.14, "most_displaced_atom_of_the_slab": "Fe, by 0.39 Å", "adatom's_Bader_charge_e": 0.79, "adatom's_Hirshfeld_moment_muB_along_the_top_layer's": -1.07, "change_in_the_work_function_eV": -0.14, "atoms_around_the_adatom_A": "Ti 0.00 0.00 0.00; Fe -1.82 -0.41 -1.15; Fe 1.82 -0.41 -1.15; Fe 0.00 0.97 -2.55; Fe -1.38 2.30 -1.08; Fe 1.39 2.29 -1.08; Fe 0.00 -1.74 -2.45; Fe -1.46 -3.13 -1.11; Fe 1.47 -3.13 -1.11; Fe -2.92 1.06 -2.63; Fe 2.92 1.06 -2.63"}}, "clean_surface": {"work_function_eV": {"RPBE": 3.71, "r²SCAN+rVV10": 3.82}, "top_layer's_d_band_centre_from_the_Fermi_level_eV": {"RPBE": {"Fe": -1.15}}, "largest_Hirshfeld_moment_of_an_atom_muB": {"RPBE": 3.12, "r²SCAN+rVV10": 3.29}}, "free_atom": {"moment_muB": {"RPBE": 3.7, "r²SCAN+rVV10": 4.0}, "note": "Each is that method's lowest state, while the real atom has 2 unpaired electrons (by ASE's table)."}, "run_times": ["r²SCAN+rVV10 relaxation of a bulk metal in the DFT code (1 atoms): 10 s on 8 vCPUs (AMD EPYC).", "r²SCAN+rVV10 relaxation of a clean slab (96 atoms): 678 s on 16 vCPUs (AMD EPYC).", "RPBE relaxation of a bulk metal in the DFT code (1 atoms): 7 s on 8 vCPUs (AMD EPYC).", "RPBE relaxation of a clean slab, 2 runs (96 atoms): 72 to 321 s each on 16 vCPUs (AMD EPYC).", "search for sites and paths on the learned potential PET-OMat-S v1.0.0 (97 atoms): 112 s on 8 vCPUs (Intel Xeon).", "RPBE single points that steer the search in the DFT code, 5 runs (97 atoms): 19 to 29 s each on one H100.", "search for sites and paths on the learned potential PET-OMat-S v1.0.0, corrected to the DFT points so far, 13 runs (97 atoms): 113 to 696 s each on 8 vCPUs (AMD EPYC, Intel Xeon).", "RPBE points that settle a minimum, and its search for lower states, in the DFT code, 3 runs (97 atoms): 52 to 73 s each on one H100.", "RPBE points that settle a saddle, and its search for lower states, in the DFT code, 4 runs (97 atoms): 59 to 71 s each on one H100.", "RPBE single point of a clean slab, with the search for lower states, in the DFT code (96 atoms): 370 s on 16 vCPUs (AMD EPYC).", "RPBE states of a free atom in the DFT code (1 atoms): 65 s on 8 vCPUs (AMD EPYC).", "RPBE single points for the adatom's vibrations in the DFT code, 2 runs (97 atoms): 38 to 40 s each on one H100.", "r²SCAN+rVV10 single point of a clean slab, with the search for lower states, in the DFT code (96 atoms): 722 s on 16 vCPUs (AMD EPYC).", "r²SCAN+rVV10 states of a free atom in the DFT code (1 atoms): 75 s on 8 vCPUs (AMD EPYC).", "r²SCAN+rVV10 points that settle a minimum, and its search for lower states, in the DFT code (97 atoms): 68 s on one H100.", "r²SCAN+rVV10 points that settle a saddle, and its search for lower states, in the DFT code, 3 runs (97 atoms): 108 to 111 s each on one H100."]}